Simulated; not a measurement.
{"formula": "CoS2O6F2", "space_group": "P-3", "property": "magnetic ground state among collinear orders", "method": {"name": "r²SCAN+U+rVV10 (U = 2.3 eV on Co)", "program": "dft", "known_error": "On oxides and halides with a U in our tests, it told rightly whether a magnet has a net moment or is an antiferromagnet in 158 of 184, missed measured ordered moments by 0.3 μB on average, and gave an order to 10 of 11 that really have none. Its competing phases and elements may have used one too. Put on one zero, their energies agreed within 0.13 meV per atom in nine of ten, but about one magnetic run in fifty ended in another state."}, "notes": ["The moments are spins alone, and a site's is that within a sphere whose radius is about 0.4 of its atom's shortest bond.", "In our tests on oxides, the gap in r²SCAN with a U missed measured ones by 0.5 eV on average, and was about as often too wide as too narrow."], "caution": "Some of these results are doubtful; see the notes after them.", "values": {"magnetic_order": "ferromagnetic", "kind_of_order_is_decided_in_this_method": false, "net_moment_μB_per_formula_unit": 3.0, "magnetisation_T": 0.25, "site_moments_μB": {"Co": 2.65}, "list_of_orders": [{"order": "spins opposed in none of the Co–Co pairs at 4.96 Å and all at 6.66 Å", "energy_meV_per_magnetic_atom": 0.0}, {"order": "parallel spins", "energy_meV_per_magnetic_atom": 0}, {"order": "spins opposed in 2/3 of the Co–Co pairs at 4.96 Å and none at 6.66 Å", "energy_meV_per_magnetic_atom": 0.6}, {"order": "spins opposed in 2/3 of the Co–Co pairs at 4.96 Å and all at 6.66 Å", "energy_meV_per_magnetic_atom": 0.6}]}, "structure": {"cell": {"a": 4.958, "c": 6.661}, "sites": [["Co", "1a", 0, 0, 0], ["S", "2d", "1/3", "2/3", 0.2318], ["O", "6g", 0.0652, 0.3692, 0.1812], ["F", "2d", "1/3", "2/3", 0.4655]], "relaxed_in": "r²SCAN+U+rVV10 (U = 2.3 eV on Co)", "starting_structure": "a guess, made by putting other elements into another crystal's structure, and relaxing or resizing it with learned potentials"}, "ground_state": {"method": "r²SCAN+U+rVV10", "program": "dft", "energy_above_hull_meV_per_atom": 0}, "notes_on_the_results": {"notes": ["By their coarse meshes of k-points, the list's energies can be several meV off.", "The lowest orders that were compared lie within 1 meV per magnetic atom of each other, so in this method the crystal would order only below about 10 K, if at all, unless other pairs of spins couple more strongly.", "The magnetic order is undecided, since the lowest states are too close to rank with confidence. One of them has opposed spins and no net moment, and the values are for another.", "This is the lowest state found from five collinear starts. The list's distances and energies, per Co, are from rougher runs with fewer k-points, on the structure relaxed from parallel spins. With the full k-points, and relaxed only where that promised a gain, the best other state lies within 0.1 meV per Co of it. In the rougher runs, an opposed order at +0.6 meV per Co has a gap in r²SCAN+U+rVV10 that is 0.09 eV wider than parallel spins'. The list leaves out the state without moments, which lies at +2909.", "The electrons with a U may settle in several states, and this is the lowest that a search found in this cell."]}}